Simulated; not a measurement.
{"formula": "CaAuSi", "space_group": "P-6m2", "property": "relaxed structure and formation energy", "method": {"name": "r²SCAN", "program": "our DFT code", "known_error": "On alloys and other crystals with few anions or none in our tests, it missed measured formation enthalpies by 0.05 eV per atom and volumes by 1.5% on average. Its competing phases and elements may have used any of our builds. Put on one zero, their energies agreed within 0.13 meV per atom in nine of ten, but about one magnetic run in fifty ended in another state."}, "notes": ["A learned potential took the relaxation's first steps, and DFT finished it. No distortion of lower symmetry was looked for, except any that an order of spins or orbitals brings, so the crystal may be unstable against one.", "The values with spin–orbit coupling rest on a further run, with no atom moved. All the others leave it out. In our tests on six compounds, our DFT code and VASP differed by 0.01 eV per atom on average in the coupling's effect on the formation energy.", "The hull is built from a list of measured and predicted phases of these elements, in the same method. Most of those were relaxed by a learned potential and then loosely by DFT, which in a few left the potential's cell as it was.", "In our tests the cohesive energies of 22 transition metals missed by 0.4 eV per atom on average, and a compound carries its elements' errors in proportion.", "The states at the Fermi level are averaged over about 0.1 eV.", "The formation energy is relative to fcc Ca, fcc Au and diamond Si.", "The relaxed crystal is itself among the listed phases, one from the Materials Project."], "structure": {"cell": {"a": 4.249, "c": 4.189}, "sites": [["Ca", "1a", 0, 0, 0], ["Au", "1d", "1/3", "2/3", 0.5], ["Si", "1f", "2/3", "1/3", 0.5]], "relaxed_in": "r²SCAN", "before_relaxation": {"source": "a calculated one from the Materials Project", "space_group": "P-6m2", "cell": {"a": 4.328, "c": 3.942}, "sites": [["Ca", "1a", 0, 0, 0], ["Au", "1d", "1/3", "2/3", 0.5], ["Si", "1f", "2/3", "1/3", 0.5]]}}, "values": {"formation_energy_eV_per_atom": -0.714, "energy_above_hull_meV_per_atom": 30, "cohesive_energy_eV_per_atom": 4.11, "band_gap_eV": 0.0, "states_at_fermi_level_per_eV_per_atom": 0.39, "unenhanced_sommerfeld_coefficient_mJ_per_K2_per_mol_of_atoms": 0.91, "density_g_per_cm3": 6.72, "volume_Å3_per_atom": 21.84, "magnetic_order": "none", "formation_energy_with_spin_orbit_eV_per_atom": -0.745, "band_gap_with_spin_orbit_eV": 0.0, "states_at_fermi_level_with_spin_orbit_per_eV_per_atom": 0.37, "dimensions_of_bonding": 3, "is_polar": false, "nearest_neighbours_Å": {"Au–Si": 2.45, "Ca–Au": 3.23}, "neighbours": {"Ca": "6 Au at 3.23 Å and 6 Si at 3.23 Å", "Au": "3 Si at 2.45 Å and 6 Ca at 3.23 Å", "Si": "3 Au at 2.45 Å and 6 Ca at 3.23 Å"}, "lowest_mixture_of_other_formulas": [{"formula": "Ca4Au5Si3", "space_group": "Cm", "share_of_atoms": 0.667, "formation_energy_eV_per_atom": -0.759, "structure_is_by_analogy": true}, {"formula": "Ca2AuSi3", "space_group": "Fmmm", "share_of_atoms": 0.333, "formation_energy_eV_per_atom": -0.688, "structure_is_by_analogy": true}], "energy_above_that_mixture_meV_per_atom": 21}, "notes_on_the_results": {"notes": ["The crystal lies 30 meV per atom above another structure of this formula, one from OQMD in space group Imm2. That structure has a formation energy of −0.744 eV per atom and 20.0 Å³ per atom, and is listed with 6 atoms in its primitive cell. On its own mesh of k-points, that structure's gap is zero in r²SCAN.", "No lower state came from starting with parallel or opposed spins."]}, "run_times": {"relaxation_and_ground_state": ["The learned potential PET-MAD, first guess at the structure, which DFT may not use (3 atoms): 11 s on 4 vCPUs (AMD EPYC).", "Our DFT code, r²SCAN single point, 11 runs: from 5 s (3 atoms, 9×9×9 k-mesh, light settings) to 22 s (6 atoms, 450 k-points, spin-polarised, light settings) on 4 vCPUs (AMD EPYC), summing to 1.8 min.", "Our DFT code, r²SCAN relaxation (3 atoms, 9×9×9 k-mesh, 5 steps): 8 s on 4 vCPUs (AMD EPYC).", "Our DFT code, r²SCAN relaxation (3 atoms, 16×16×16 k-mesh, 5 steps): 10 s on 16 vCPUs (AMD EPYC).", "Our DFT code, r²SCAN single point with band energies (3 atoms, 810 k-points, bands at 278 k-points): 9 s on 4 vCPUs (AMD EPYC).", "Our DFT code, r²SCAN single point with density of states (3 atoms, 14×14×14 k-mesh): 14 s on 4 vCPUs (AMD EPYC).", "Our DFT code, r²SCAN+SOC single point with density of states (3 atoms, 14×14×14 k-mesh): 10 s on 16 vCPUs (AMD EPYC).", "Together these used 15 vCPU-minutes."]}}